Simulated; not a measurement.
{"formula": "La3In5", "space_group": "Cmcm", "property": "surface energy and work function", "of": {"face": "(1 1 0)", "termination": "half a plane of In, with La at 0.92 Å beneath it as cut"}, "method": {"name": "r²SCAN on a slab", "program": "dft", "known_error": "In our r²SCAN tests, work functions were 0.2 eV too low on average and up to 0.7 (37 faces of 16 crystals), and five elements' mean surface energies within 21% of measurement; compounds' are untested."}, "notes": ["The surface stress is rough: in our test on one face of a metal, it went from 0.8 to 1.9 N/m with the mesh and the thickness.", "The cut leaves half of one plane on each side, and a face that ends in a whole plane can have very different values.", "The cut breaks 19.5 La–In (3.49 to 3.65 Å) and 11.1 In–In (3.02 to 3.45 Å) bonds per nm², for the two new faces together.", "The slab is bare and stoichiometric. A learned potential (PET-OMat) chose its cut and starting positions, from which r²SCAN relaxed it. A reconstruction may have been missed, and no other thickness was tried."], "values": {"surface_energy_J_per_m2": 0.9, "work_function_eV": 3.73, "tensile_surface_stress_averaged_over_directions_N_per_m": 0.7, "outer_atoms_move_out_from_slab_middle_A": {"In": -0.38}}, "structure": {"cell": {"a": 10.422, "b": 8.487, "c": 10.71}, "sites": [["La", "4c", 0, 0.1369, 0.25], ["La", "8e", 0.2968, 0, 0], ["In", "4c", 0, 0.5195, 0.25], ["In", "8f", 0, 0.1919, 0.5538], ["In", "8g", 0.2069, 0.7896, 0.25]], "relaxed_in": "r²SCAN", "starting_structure": "a calculated one from the Open Quantum Materials Database", "slab": {"atoms": 32, "thickness_A": 13.2, "surface_cell": {"a": 6.72, "b": 10.71, "gamma": 90.0}}}, "ground_state": {"method": "r²SCAN", "program": "dft", "energy_above_hull_meV_per_atom": 0, "magnetic_order": "none"}, "notes_on_the_results": {"notes": ["Another cut of this face gives 0.88 J/m²."]}, "run_times": {"this_property": ["The learned potential PET-OMat, first guess at the structure, which DFT may not use (16 atoms): 7 s on 4 vCPUs (Intel Xeon).", "The learned potential PET-OMat, screening and relaxations of candidate slabs, 3 runs (at most 112 atoms): from 37 s (1 face) to 5.0 min (14 faces) on 16 vCPUs (AMD EPYC), summing to 6.7 min.", "r²SCAN relaxation in a fixed cell, 6 runs (cell with vacuum): from 30 s (16 atoms, 36 k-points, 5 steps) to 2.4 min (32 atoms, 20 k-points, 6 steps) on 16 vCPUs (AMD EPYC), summing to 7.8 min.", "r²SCAN single point, 10 runs: from 27 s (16 atoms, 567 k-points) to 92 s (32 atoms, 42 k-points, cell with vacuum) on 16 vCPUs (AMD EPYC), summing to 10 min.", "Together these used 6.6 vCPU-hours.", "These runs were for 6 cuts of its faces together."]}}